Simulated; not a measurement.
{"formula": "MnAu3Zn2", "space_group": "P4/mmm", "property": "magnetocrystalline anisotropy and orbital moments", "method": {"name": "r²SCAN with spin–orbit coupling, in the projected form, by second variation, summed by tetrahedra", "program": "dft", "known_error": "On 20 ferromagnetic metals in our tests, given their measured structures and orders, it had the measured easy direction for 16 and the anisotropy constant within a factor of two for 10, but another order can reverse its sign. r²SCAN has no unique form for spins that can tilt. On 60 random magnets with small cells, in the DFT code but with smearing, older PAW data and coarser k-meshes, the spin–orbit part in its multicollinear form, which we trust less, differed from the projected form's by a median of 21%, and had the other sign for 6. In the projected form, second variation came within 10% of self-consistent runs for 56 of the 58 of those that had both."}, "notes": ["With so heavy an element, second variation can be a third off a self-consistent result.", "The anisotropy is for 0 K, and includes the dipolar energy. We haven't tested the orbital moments against measurements.", "An element's sites are numbered as they come in the structure.", "The remaining notes are on the crystal's structure and ground state.", "r²SCAN can give a metal moments that are too large, or that the real one lacks, and can choose the wrong order."], "values": {"anisotropy_constant_MJ_per_m3": -2.1, "anisotropy_energy_meV_per_magnetic_atom": -1.3, "easy_plane_at_right_angles_to": "c", "direction_is_clear_of_the_k_point_error": true, "field_that_turns_it_out_of_the_plane_T": 9.8, "spin_magnetisation_T": 0.54, "orbital_moments_μB": {"spins along c": {"Mn": 0.003, "Au2": 0.019}, "spins along a": {"Mn": -0.006, "Au2": 0.021}}}, "structure": {"cell": {"a": 3.181, "c": 9.45}, "sites": [["Mn", "1a", 0, 0, 0], ["Au", "1d", 0.5, 0.5, 0.5], ["Au", "2h", 0.5, 0.5, 0.1733], ["Zn", "2g", 0, 0, 0.3347]], "relaxed_in": "r²SCAN", "starting_structure": "a calculated one from the Alexandria database"}, "ground_state": {"method": "r²SCAN", "program": "dft", "energy_above_hull_meV_per_atom": 10, "magnetic_order": "ferromagnetic"}, "notes_on_the_results": {"notes": ["Spin–orbit coupling is added to the collinear state by second variation. In r²SCAN the spin moments within atomic spheres are Mn 4.22, Au2 0.05 μB.", "The spins lie in the plane at right angles to c. Along c they cost 1.25 meV per magnetic atom more, so K = −2.10 MJ/m³, to within about 0.16 from the k-points and how they are summed.", "In meV per magnetic atom, the energy along a less that along c is made of −1.08 from spin–orbit coupling in second variation with smearing, −0.03 from removing the smearing and −0.14 from the dipolar fields between the atoms (without a sample's shape). Half the change in each element's spin–orbit energy is Mn +0.16, Au −1.13, Zn +0.02. That splits what two elements cause together equally between them, and would add up to the first part if second order were exact.", "Orbital moments are means over a site's atoms, projected on orthogonalised (Löwdin) atomic orbitals, in second variation, and positive where parallel to the atom's spin.", "As a magnet it has no easy axis, and so no magnetic hardness.", "The dipolar part is summed over the spin density of the run without spin–orbit coupling. It leaves out each atom's field on itself, taking an atom to be all the points that lie nearest to it.", "In its projected form, r²SCAN sees the spin density only along the direction that is being tested, so a tilt of the spins away from that direction has no exchange field.", "The finest k-mesh has 11,664 points. The directions' energies are summed on it by tetrahedra, which have no smearing but converge more slowly with the k-mesh. The density, the spin and orbital moments and the elements' shares have a Gaussian smearing of 0.1 eV. The PAW data and the cutoff, of 528 eV, are the defaults of the DFT code."]}, "run_times": {"this_property": ["r²SCAN single point (6 atoms, 432 k-points, spin-polarised): 14 s on 4 vCPUs (Intel Xeon).", "NumPy and SciPy, dipolar sum over the spin density: 3 s on 4 vCPUs (Intel Xeon).", "r²SCAN single point with force-theorem magnetic anisotropy, continued from the converged state, 2 runs (6 atoms, 432 k-points, spin-polarised): 99 s (3,456-point k-mesh for the non-self-consistent bands) and 3.0 min (11,664-point k-mesh for the non-self-consistent bands) on 4 vCPUs (Intel Xeon).", "Together these used 20 vCPU-minutes."]}}